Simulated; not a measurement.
{"film": "amorphous In–Ga–Zn oxide (In:Ga:Zn = 1:3:2)", "defect": "an oxygen vacancy", "method": "Plane-wave PAW DFT in VASP 6.6.1, with the potentials In_d, Ga_d_GW, Zn, O and H, at 450 eV, in a periodic amorphous cell of about 72 metal atoms, made self-consistent at the one k-point (¼, ¼, ¼). Each run begins with a rough one in PBEsol, which in a charged cell gives a BRMIX warning, as it starts from neutral atoms. Every run is a single point at a structure that r²SCAN relaxed in our DFT code, in a cell that a learned potential had quenched. A defect's structure is a minimum from a search about one site. It needn't be the lowest there, nor its charge the stable one. The cell has one defect for about 100 O, and a uniform background cancels any charge. Its O are matched to the perfect film's by the least movement, which also names any vacant site, and a distance from the defect is from the nearest of that site and its H. r²SCAN and LAK are meta-GGAs, and HSE06 is a screened hybrid. A quadrupole coupling, as NMR sees it, is C_Q = eQV_zz/h, where V_zz is the largest principal value in size of the electric field gradient at the nucleus, with the atoms at rest and no spin. η is that tensor's asymmetry, from 0 to 1, and near 1 the sign of C_Q means little. Q is 2.85783 for ²H, −25.58 for ¹⁷O, 772 for ¹¹⁵In, 107 for ⁷¹Ga and 122 for ⁶⁷Zn, in mb (Pyykkö, Mol. Phys. 116, 1328, 2018), the last good to 8%. The cores are frozen, so their polarisation is left out. The atoms described are any H, any hydroxyl's O, the nearest metal to any H on metal and, where electrons are trapped, the nearby metal or pair of metals whose spheres gain most s electrons in r²SCAN. Beside an H, those must also match the metals that hold the electrons in our DFT code. If that leaves no O or no metal, the most changed one is added, which is that within 4 Å whose 1s level the defect moves most, up or down. In, Ga and Zn count as bonded to O within 2.65, 2.35 and 2.5 Å, and to H within 2.45, 2.2 and 2.25, and H to O within 1.3.", "film's_making": "The film is modelled by 8 cubic, periodic and stoichiometric cells of 168 atoms, with no surface and no hydrogen of their own. A learned potential cooled each from a melt, at 10 K/ps from 1,900 to 700 K, at no pressure. r²SCAN relaxed the cells to zero pressure, though a cube keeps a shear stress of about 1 GPa, and aged them: it put a vacancy (neutral, and +2) or a proton at each O, or a hydride beside each metal atom, relaxed, undid that and relaxed again, and kept any form that was over 0.04 eV lower with no O–O or metal–metal bond. A wider search can still find lower ones. A sputtered or ALD film isn't made so, and its structure may differ.", "known_errors": "Against PySCF's r²SCAN with all electrons in 11 small molecules, the gradients at In, Ga and Zn were on average 10 to 12% too small with the usual potentials, and 2 to 4% with semicore ones, which free the next s and p shells. With either they were about 4% too small at O, and 3% too large at H. In four cells of amorphous InGaZnO₄, semicore potentials raised In's by 10%, Ga's by 9% and Zn's by 4%. No value here is corrected for that. In five defects' cells with the usual potentials, a cutoff of 600 eV or four k-points moved an element's in r²SCAN by under 1% on average. No larger cell was tried, and no second code has repeated a film.", "lab_check": "Against seven measured couplings of Zn, Ga and O in crystalline oxides and hydroxides, r²SCAN's median miss was 20%, which misses our bar of 15%, LAK's 20% and HSE06's 18%. r²SCAN's were 20 to 26% too small at three Ga, 43% at the one Zn, and up to 17% too large at three O. With semicore potentials, which we tried afterwards, its median miss was 18%. We found none at In or H, or in a film.", "series": "Quadrupole couplings: oxygen vacancies in amorphous In–Ga–Zn oxide (In:Ga:Zn = 1:3:2)", "cell": {"name": "cell 1, site 112", "atoms_with_no_defect": "In12 Ga36 Zn24 O96", "side_Å": 12.82, "film's_density_g/cm³": 5.48}, "charge": "0", "metals_about_the_vacant_site_in_the_perfect_film": "Ga2Zn", "atoms_within_4_Å_of_the_defect_or_described_below,_by_their_numbers_in_this_cell,_xyz_in_Å": "the vacant site: 0.00 0.00 0.00; Ga 28: -0.74 0.14 1.35; Ga 26: -0.97 1.04 -1.04; O 162: 0.82 -0.19 2.44; Zn 68: 2.00 -1.74 -0.02; O 112: 0.44 -2.81 0.00; O 88: -1.61 -1.48 1.86; O 146: -0.35 0.79 -2.80; O 95: 2.41 -0.76 -1.57; O 73: -0.58 2.89 -0.86; O 158: -1.77 1.59 2.07; O 92: -2.06 -2.00 -1.40; Ga 22: -0.52 -2.98 -1.57; Zn 51: -2.81 -2.10 0.41; O 74: -2.75 1.77 -1.35; Zn 70: -1.71 3.12 0.79; Ga 44: -0.43 -0.75 -3.76; O 147: 0.32 -2.37 -3.15; Ga 38: 0.85 3.86 -0.31; O 101: -3.95 -0.32 0.32", "about_this_form": ["The perfect film here is a lower form of the cell, to which the search for this defect led."], "nuclei": [{"nucleus": "¹⁷O of atom 112", "is": "the most changed O within 4 Å", "neighbours_(and_how_many_O_each_metal_has)": "Ga at 1.85 Å (4 O), Ga at 1.85 Å (4 O), Zn at 1.89 Å (3 O)", "from_the_defect_Å": 2.84, "in_the_perfect_film": "Ga at 1.84 Å (4 O), Ga at 1.84 Å (4 O), Zn at 2.00 Å (4 O)", "moved_from_there_Å": 0.14, "in_the_perfect_film_in_r²SCAN": {"C_Q_MHz": 5.32, "η": 0.51}, "C_Q_MHz": {"r²SCAN": 5.56, "LAK": 5.15, "HSE06": 5.75}, "η": {"r²SCAN": 0.22, "LAK": 0.24, "HSE06": 0.23}}, {"nucleus": "⁷¹Ga of atom 26", "is": "a metal with a share of the trapped electrons", "neighbours": "O at 1.88, 1.89 and 1.95 Å; nearest metal Ga at 2.57 Å", "from_the_defect_Å": 1.76, "in_the_perfect_film": "O at 1.81, 1.82, 1.84 and 1.87 Å; nearest metal Zn at 2.77 Å", "moved_from_there_Å": 0.26, "s_electrons_gained_in_r²SCAN": 0.09, "in_the_perfect_film_in_r²SCAN": {"C_Q_MHz": 14.1, "η": 0.3}, "C_Q_MHz": {"r²SCAN": -20.7, "LAK": -22.0, "HSE06": -21.8}, "η": {"r²SCAN": 0.74, "LAK": 0.7, "HSE06": 0.73}}, {"nucleus": "⁷¹Ga of atom 28", "is": "a metal with a share of the trapped electrons", "neighbours": "O at 1.90, 1.92 and 1.93 Å; nearest metal Ga at 2.57 Å", "from_the_defect_Å": 1.55, "in_the_perfect_film": "O at 1.83, 1.84, 1.87 and 1.87 Å; nearest metal Ga at 3.01 Å", "moved_from_there_Å": 0.35, "s_electrons_gained_in_r²SCAN": 0.07, "in_the_perfect_film_in_r²SCAN": {"C_Q_MHz": 9.0, "η": 0.9}, "C_Q_MHz": {"r²SCAN": -15.1, "LAK": -16.3, "HSE06": -15.9}, "η": {"r²SCAN": 0.48, "LAK": 0.46, "HSE06": 0.47}}], "other_atoms_within_4_Å": {"columns": "the atom (and its neighbours), its distance from the defect in Å, C_Q in MHz in the perfect film in r²SCAN, the same here in r²SCAN, LAK and HSE06, and η here in r²SCAN", "rows": ["O 162 (Ga2Zn) 2.58 4.44 4.75 4.46 4.93 0.72", "Zn 68 (3 O, was 4 O) 2.65 21.5 52.7 53.7 53.4 0.07", "O 88 (Ga2Zn) 2.87 3.70 3.78 3.60 3.88 0.92", "O 146 (Ga2Zn) 2.93 5.61 6.01 5.64 6.16 0.34", "O 95 (In2Zn) 2.97 5.30 4.41 4.11 4.57 0.14", "O 73 (Ga2Zn) 3.07 -3.24 -2.81 -2.58 -3.01 0.79", "O 158 (InGaZn) 3.15 5.42 4.25 3.99 4.46 0.28", "O 92 (InGaZn) 3.19 4.26 3.98 3.71 4.15 0.52", "Ga 22 (4 O) 3.41 12.2 -12.0 -11.9 -12.5 0.66", "Zn 51 (5 O) 3.53 8.1 -8.9 -9.0 -9.2 0.15", "O 74 (Ga2Zn) 3.54 5.15 4.50 4.25 4.64 0.44", "Zn 70 (4 O, was 5 O) 3.65 6.8 13.9 14.3 14.4 0.18", "Ga 44 (4 O) 3.85 -14.2 -17.6 -17.7 -18.4 0.51", "O 147 (In2Ga2) 3.96 2.52 2.46 2.31 2.59 0.55", "Ga 38 (4 O) 3.96 -23.0 -23.8 -24.0 -25.1 0.66", "O 101 (GaZn3) 3.97 2.38 -2.43 -2.33 -2.54 0.93"]}, "run_times": ["r²SCAN ground state, with core levels and field gradients, in VASP, 2 runs (167 to 168 atoms): 872 to 902 s each on 16 vCPUs (AMD EPYC).", "LAK ground state, with core levels and field gradients, in VASP (167 atoms): 924 s on 16 vCPUs (Intel Xeon).", "HSE06 ground state, with core levels and field gradients, in VASP (167 atoms): 3,013 s on 16 vCPUs (Intel Xeon)."]}